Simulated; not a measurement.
{"formula": "Cu2HgSnTe3S", "space_group": "Cm", "property": "surface energy and work function", "of": {"face": "(1 1 -1)", "terminations": ["half a plane of Hg, with S at 0.61 Å beneath it as cut", "half a plane of Hg, with Te at 0.60 Å beneath it as cut"]}, "method": {"name": "r²SCAN+rVV10 on a slab", "program": "dft", "known_error": "In our r²SCAN tests, work functions were 0.2 eV too low on average and up to 0.7 (37 faces of 16 crystals), and five elements' mean surface energies within 21% of measurement; compounds' are untested."}, "notes": ["The surface stress is rough: in our test on one face of a metal, it went from 0.8 to 1.9 N/m with the mesh and the thickness.", "The cut leaves half of one plane on each side, and a face that ends in a whole plane can have very different values.", "The cut breaks 3.7 Hg–Te (2.81 to 2.82 Å), 2.5 Cu–S (2.27 Å), 2.5 Cu–Te (2.57 Å) and 1.2 Hg–S (2.63 Å) bonds per nm², for the two new faces together.", "The slab's two sides differ, so its energy and stress are their means, and any pair of numbers is in the order of the terminations.", "The slab is bare and stoichiometric. A learned potential (PET-OMat) chose its cut and starting positions, from which r²SCAN+rVV10 relaxed it, with its middle held. A reconstruction may have been missed, and no other thickness was tried.", "The values leave out spin–orbit coupling.", "The remaining notes are on the crystal's structure and ground state.", "r²SCAN+rVV10 puts Cu's and Ag's filled d levels too high, so such a compound's gap is typically 0.6 to 1.1 eV too narrow, and can close."], "caution": "Some of these results are doubtful; see the notes after them.", "values": {"mean_surface_energy_J_per_m2": 0.49, "work_function_eV": null, "mean_tensile_surface_stress_averaged_over_directions_N_per_m": -0.2, "outer_atoms_move_out_from_slab_middle_A": [{"Hg": -1.12}, {"Hg": -0.96}]}, "structure": {"cell": {"a": 8.547, "b": 8.579, "c": 7.306, "beta": 125.2}, "sites": [["Cu", "4b", 0, 0.2237, 0], ["Hg", "2a", 0.4779, 0, 0.4662], ["Sn", "2a", 0.0054, 0, 0.4664], ["Te", "2a", 0.6053, 0, 0.1852], ["Te", "4b", 0.1349, 0.2475, 0.765], ["S", "2a", 0.1013, 0, 0.203]], "relaxed_in": "r²SCAN+rVV10", "starting_structure": "a calculated one from the Open Quantum Materials Database", "slab": {"atoms": 48, "thickness_A": 16.2, "surface_cell": {"a": 7.35, "b": 11.32, "gamma": 102.3}}}, "ground_state": {"method": "r²SCAN+rVV10", "program": "dft", "energy_above_hull_meV_per_atom": 35, "magnetic_order": "none"}, "notes_on_the_results": {"notes": ["The crystal has next to no gap, but the slab has one of 0.29 eV, and its Fermi level is taken at the middle of that. So its levels are unreliable, and aren't given as values.", "Relaxing moves Hg atoms by up to 1.2 Å, so the values are of a face that has rearranged, and may no longer end as it was cut.", "Another cut of this face gives 0.53 J/m², as the mean of its two sides."]}, "run_times": {"this_property": ["The learned potential PET-OMat, first guess at the structure, which DFT may not use (8 atoms): 12 s on 4 vCPUs (AMD EPYC).", "The learned potential PET-OMat, screening and relaxations of candidate slabs, 3 runs (at most 112 atoms): from 46 s (1 face) to 3.4 min (13 faces) on 16 vCPUs (Intel Xeon), summing to 5.0 min.", "r²SCAN+rVV10 relaxation in a fixed cell, 5 runs (cell with vacuum): from 1.8 min (24 atoms, 30 k-points, 6 steps) to 6.2 min (48 atoms, 20 k-points, 12 steps) on 16 vCPUs (AMD EPYC), summing to 17 min.", "r²SCAN+rVV10 single point, 9 runs: from 20 s (8 atoms, 891 k-points) to 3.7 min (48 atoms, 40 k-points, cell with vacuum) on 16 vCPUs (AMD EPYC), summing to 17 min.", "r²SCAN+rVV10 single point (16 atoms, 520 k-points): 8 s on one H100 GPU.", "r²SCAN+rVV10 single point with band energies, 4 runs (cell with vacuum): from 1.9 min (24 atoms, 81 k-points, bands at 20 k-points) to 4.5 min (48 atoms, 40 k-points, bands at 17 k-points) on 16 vCPUs (AMD EPYC), summing to 13 min.", "Together these used 14 vCPU-hours and 8 s of an H100.", "These runs were for 5 cuts of its faces together."]}}